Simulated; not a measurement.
{"formula": "CoPt5Zn4", "space_group": "P4/mmm", "property": "electric field gradients and quadrupole couplings", "method": {"name": "r²SCAN", "program": "our DFT code", "known_error": "In our tests on 74 crystals, none a known magnet or with a U, 83 quadrupole couplings lay typically 10% from the measured ones, but small ones can be far off, and in four salts with nearly degenerate d orbitals Fe's Mössbauer splittings were mostly 1.6 to 3 times too large."}, "notes": ["The gradients are for atoms at rest. Vzz is the tensor's principal value of largest size. A coupling is the size of eQVzz/h, for the isotope's tabulated quadrupole moment Q (Stone, IAEA, INDC(NDS)-0833, 2021). A site's number counts its element's sites in the structure's order. The gradients are calculated with harder PAW data than usual, which can change the gradients at elements other than Pt by about a tenth.", "Spin–orbit coupling is left out, which can move the gradients at and beside Pt. In our tests it moved some heavy elements' by next to nothing, and Bi's in Bi₂Se₃ by over half.", "The gradients are those of the magnetic state, whose order, uneven filling of the orbitals or slight distortion can give a site a gradient or an asymmetry that the structure's symmetry forbids. Where it makes a site's atoms differ, the largest is given. An NQR line leaves out the hyperfine field of that order, which would split it.", "The remaining notes are on the crystal's structure and ground state.", "r²SCAN puts the magnetic metals Cr, Fe and Co too low in energy beside many of their compounds, so one that has been made can seem unstable, most of all where that element is among its competing phases.", "r²SCAN can give a metal moments that are too large, or that the real one lacks, and can choose the wrong order."], "caution": "Some of these results are doubtful; see the notes after them.", "values": {"sites": {"Co": {"Vzz_1e21_V_per_m2": -6.05, "asymmetry": 0.0, "isotope": "59Co", "quadrupole_coupling_size_MHz": 61.5, "highest_NQR_line_MHz": 13.2}, "Zn1": {"Vzz_1e21_V_per_m2": -2.33, "asymmetry": 0.0, "isotope": "67Zn", "quadrupole_coupling_size_MHz": 6.87, "highest_NQR_line_MHz": 2.06}, "Zn2": {"Vzz_1e21_V_per_m2": -2.56, "asymmetry": 0.0, "isotope": "67Zn", "quadrupole_coupling_size_MHz": 7.56, "highest_NQR_line_MHz": 2.27}}}, "structure": {"cell": {"a": 2.816, "c": 17.664}, "sites": [["Co", "1a", 0, 0, 0], ["Pt", "1d", 0.5, 0.5, 0.5], ["Pt", "2h", 0.5, 0.5, 0.0982], ["Pt", "2h", 0.5, 0.5, 0.2995], ["Zn", "2g", 0, 0, 0.1989], ["Zn", "2g", 0, 0, 0.3997]], "relaxed_in": "r²SCAN", "starting_structure": "a calculated one from the Alexandria database"}, "ground_state": {"method": "r²SCAN", "program": "our DFT code", "energy_above_hull_meV_per_atom": 11, "magnetic_order": "ferromagnetic", "kind_of_order_is_decided_in_this_method": false}, "notes_on_the_results": {"notes": ["By Löwdin's projections, Pt1's d orbitals hold 9.31 electrons, and dxy + dx²−y² − (dxz + dyz)/2 − dz² is −0.07, with z along the axis of Vzz; Pt2's d orbitals hold 9.18 electrons, and dxy + dx²−y² − (dxz + dyz)/2 − dz² is −0.08, with z along the axis of Vzz; Pt3's d orbitals hold 9.31 electrons, and dxy + dx²−y² − (dxz + dyz)/2 − dz² is −0.07, with z along the axis of Vzz. These counts move charge from anions to cations, so they compare only between sites with like neighbours, and to about 0.03 electron. A positive imbalance makes Vzz more positive, but uneven p orbitals, which aren't counted, often outweigh it.", "The gradient at Pt1, Pt2 and Pt3 is what is left of large parts that cancel. In our repeats of gradients over 0.3 × 10²¹ V/m² that passed our other checks, our DFT code's and VASP's sizes differed by over a quarter at 3 of 36 sites of Pd and 12 of 55 of Pt.", "At Co, Zn1 and Zn2, a coarser mesh of k-points may change the gradient by up to a quarter, or by 0.04 × 10²¹ V/m² where it is small.", "The remaining notes are on the crystal's structure and ground state.", "The magnetic order is undecided, since the lowest states are too close to rank with confidence."]}, "run_times": {"this_property": ["Our DFT code, r²SCAN single point with electric field gradients, 2 runs (10 atoms, spin-polarised, 800 eV cutoff): 88 s (1,352 k-points) and 3.9 min (2,904 k-points) on 16 vCPUs (AMD EPYC).", "Our DFT code, r²SCAN single point (10 atoms, 676 k-points, spin-polarised): 29 s on 16 vCPUs (AMD EPYC).", "Together these used 94 vCPU-minutes."]}}